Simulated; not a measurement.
{"formula": "YAmN2", "space_group": "R-3m", "property": "magnetic ground state among collinear orders", "method": {"name": "r²SCAN", "program": "dft", "known_error": "On compounds of Ce, Yb and the actinides in our tests, it told rightly whether a magnet has a net moment or is an antiferromagnet in 29 of 41, and gave moments to 30 of 43 that have no magnetic order."}, "notes": ["The moments are spins alone, and a site's is that within a sphere whose radius is about 0.4 of its atom's shortest bond.", "The values with spin–orbit coupling rest on a further run, with no atom moved and the spins started along c. All the others leave it out.", "The polarisation is averaged over about 0.1 eV.", "Nearly all the compounds of Am from which the hull is built are copies of like elements' compounds, so a missing competing phase is likelier than usual.", "A partly filled 5f shell has several states in r²SCAN, and a calculation can end in one that is up to 0.1 eV per atom above the lowest, with another gap and another ranking of the magnetic orders. In our tests, r²SCAN's volumes for metals with moments on americium ran from 4 to 15% too large. In our tests against measurement, r²SCAN bound trivalent americium too weakly, by about 0.8 eV for each Am atom, and tetravalent by 0.4. So it can make americium divalent where it really isn't.", "The moments on americium are the spins alone, without the orbital moment. In trivalent americium, the usual kind, the orbital moment cancels the spin, so americium may really have no moment.", "The fillings of the 5f orbitals in these states weren't compared, so some of the difference between them may not be a coupling of the spins.", "r²SCAN can give a metal moments that are too large, or that the real one lacks, and can choose the wrong order."], "caution": "Some of these results are doubtful; see the notes after them.", "values": {"magnetic_order": "ferromagnetic", "kind_of_order_is_decided_in_this_method": true, "net_moment_μB_per_formula_unit": 6.0, "magnetisation_T": 1.16, "site_moments_μB": {"Y": 0.05, "Am": 5.53, "N": -0.21}, "spin_polarisation_at_fermi_level_percent": 98, "with_spin_orbit": {"sizes_of_spin_moments_μB": {"Am": 5.3, "N": 0.19}, "net_spin_moment_μB_per_formula_unit": 5.82}, "without_it_on_the_same_k_points": {"sizes_of_spin_moments_μB": {"Am": 5.53, "N": 0.21}, "net_spin_moment_μB_per_formula_unit": 6.0}, "list_of_orders": [{"order": "parallel spins", "energy_meV_per_magnetic_atom": 0}, {"order": "spins opposed in none of the Am–Am pairs at 3.49 Å and 1/4 at 6.06 Å", "energy_meV_per_magnetic_atom": 16.2}, {"order": "spins opposed in none of the Am–Am pairs at 3.49 Å and half at 6.06 Å", "energy_meV_per_magnetic_atom": 27}, {"order": "spins opposed in 1/3 of the Am–Am pairs at 3.49 Å and 5/12 at 6.06 Å", "energy_meV_per_magnetic_atom": 122}]}, "structure": {"cell": {"a": 3.495, "c": 17.14}, "sites": [["Y", "3a", 0, 0, 0], ["Am", "3b", 0, 0, 0.5], ["N", "6c", 0, 0, 0.2508]], "relaxed_in": "r²SCAN", "starting_structure": "a guess, made by putting other elements into another crystal's structure, with its cell estimated from like compounds, by learned potentials and a fit to DFT's volumes"}, "ground_state": {"method": "r²SCAN", "program": "dft", "energy_above_hull_meV_per_atom": 29}, "notes_on_the_results": {"notes": ["By their coarse meshes of k-points, the list's energies can be several meV off.", "This is the lowest state found from eight collinear starts. The list's distances and energies, per Am, are from rougher runs with fewer k-points, on the structure relaxed from parallel spins. With the two compared states relaxed and with the full k-points, the best other state of short period (spins opposed in none of the pairs at 3.49 Å and half at 6.06 Å) lies 30 meV per Am higher. An order that turns over less often, as with two layers up and two down, or unevenly, as with one spin in four, lies closer to parallel spins, at +14.3 meV per Am with the full k-points, but isn't counted as the best other state. The list leaves out further states, from +191 up.", "The minority spin has a gap of 1.55 eV, with the Fermi level within 0.05 eV of its upper edge. DFT can miss strong correlation in the 5f bands of americium, so the real states at the Fermi level may be quite different.", "Spin–orbit coupling takes the ground state's density of states at the Fermi level from 0.49 to 0.63 per eV per atom."]}}